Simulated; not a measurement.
{"formula": "ScAlTe3", "space_group": "Ama2", "property": "piezoelectric response", "method": {"name": "r²SCAN+rVV10, from the Berry phases and stresses of strained cells, the Born charges and the vibrations at Γ, at 0 K, with the response to a field in r²SCAN", "program": "dft", "known_error": "In our tests of r²SCAN on three crystals like wurtzite, d₃₃ was 2 to 20% from the measured one, and a soft crystal's coefficients, or those whose electrons' and atoms' parts largely cancel, can be much further off."}, "notes": ["The coefficients are the independent ones of one domain, in Voigt's notation, with x along a and y in the plane of a and b. e is for a held strain, and d for a free crystal. Both change sign in the inverted crystal.", "The values leave out spin–orbit coupling.", "The remaining notes are on the crystal's structure and ground state.", "Without spin–orbit coupling, a narrow gap in r²SCAN+rVV10 of a compound of Sb, Te, Hg or Tl can be too wide as well as too narrow.", "With spin–orbit coupling a gap in r²SCAN+rVV10 is usually too narrow, so it needn't be nearer the real one than the gap without."], "caution": "Some of these results are doubtful; see the notes after them.", "structure": {"cell": {"a": 4.152, "b": 23.335, "c": 6.892}, "sites": [["Sc", "4b", 0.25, 0.1709, 0], ["Al", "4b", 0.25, 0.3725, 0.0813], ["Te", "4b", 0.25, 0.0732, 0.7312], ["Te", "4b", 0.25, 0.2722, 0.2595], ["Te", "4b", 0.25, 0.3878, 0.7106]], "relaxed_in": "r²SCAN+rVV10", "starting_structure": "a calculated one from the Alexandria database"}, "values": {"largest_longitudinal_e_C_per_m2": null, "largest_longitudinal_d_pC_per_N": null, "largest_shear_d_pC_per_N": null, "size_of_hydrostatic_d_pC_per_N": null, "largest_longitudinal_g_mV_m_per_N": null, "largest_thickness_coupling_k2_percent": null, "largest_shear_thickness_coupling_k2_percent": null, "largest_clamped_film_e31f_C_per_m2": null, "largest_harvesting_figure_GPa": null, "e_C_per_m2": null, "d_pC_per_N": null}, "ground_state": {"method": "r²SCAN+rVV10", "program": "dft", "energy_above_hull_meV_per_atom": 18, "magnetic_order": "none"}, "notes_on_the_results": {"notes": ["No reliable coefficients were found. With the atoms free, the lowest eigenvalue of the elastic constants, which counts a shear's constant twice, is −11.2 GPa, and still −3.9 GPa with the vibrations and strains stiffened by their likely error, so in this method the structure is mechanically unstable. The lowest eigenvalue belongs to the strain ε₄, with x along a and y in the plane of a and b. What the strained cells gave in r²SCAN+rVV10 follows. Those numbers are for a cell that is held in this shape, and don't count as results. Elastic constants, with the atoms free and no field: C₁₁ = 68.9, C₁₂ = 9.6, C₁₃ = 17.3, C₂₂ = 20.6, C₂₃ = 4.1, C₃₃ = 72.4, C₄₄ = −5.6, C₅₅ = 22.3 and C₆₆ = 12.5 GPa. Piezoelectric stress coefficients, with x along a and y in the plane of a and b: e₁₅ = 0.07, e₂₄ = 0.01, e₃₁ = 0.10, e₃₂ = 0.04 and e₃₃ = 0.14 C/m²."]}, "run_times": {"this_property": ["r²SCAN+rVV10 finite-difference Γ-point phonons with their ground state (10 atoms, 80 k-points): 2.7 min on 16 vCPUs (Intel Xeon).", "r²SCAN DFPT permittivity and Born charges with their ground state (10 atoms, 80 k-points, 308-point k-mesh for the density and further k-points of its own for the field's response): 2.1 min on 16 vCPUs (AMD EPYC).", "r²SCAN+rVV10 single point with Berry-phase polarisation, 7 runs (10 atoms, 539 k-points): 32 s to 1.7 min each on 16 vCPUs (Intel Xeon), summing to 5.9 min.", "Together these used 2.9 vCPU-hours."]}}